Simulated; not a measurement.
{"formula": "Ba2RhIn2", "space_group": "C2/m", "property": "relaxed structure and formation energy", "method": {"name": "r²SCAN", "program": "dft", "known_error": "On alloys and other crystals with few anions or none in our tests, it missed measured formation enthalpies by 0.05 eV per atom and volumes by 1.5% on average. Its competing phases and elements may have used any of our builds. Put on one zero, their energies agreed within 0.13 meV per atom in nine of ten, but about one magnetic run in fifty ended in another state."}, "notes": ["A learned potential took the relaxation's first steps, and DFT finished it. No distortion of lower symmetry was looked for, except any that an order of spins or orbitals brings, so the crystal may be unstable against one.", "The hull is built from a list of measured and predicted phases of these elements, in the same method. Most of those were relaxed by a learned potential and then loosely by DFT, which in a few left the potential's cell as it was.", "In our tests the cohesive energies of 22 transition metals missed by 0.4 eV per atom on average, and a compound carries its elements' errors in proportion.", "The states at the Fermi level are averaged over about 0.1 eV.", "A label such as Ba1 counts that element's sites, in the structure's order.", "The formation energy is relative to bcc Ba, fcc Rh and tetragonal In.", "Our list of phases has no other structure of this formula, so none was compared."], "structure": {"cell": {"a": 13.026, "b": 4.358, "c": 12.481, "beta": 114.05}, "sites": [["Ba", "4i", 0.0034, 0, 0.1553], ["Ba", "4i", 0.1971, 0, 0.6304], ["Rh", "4i", 0.3197, 0, 0.1761], ["In", "4i", 0.3009, 0, 0.9427], ["In", "4i", 0.4823, 0, 0.6165]], "relaxed_in": "r²SCAN", "before_relaxation": {"source": "a calculated one from the Alexandria database", "space_group": "C2/m", "cell": {"a": 12.936, "b": 4.418, "c": 12.568, "beta": 113.93}, "sites": [["Ba", "4i", 0.0047, 0, 0.157], ["Ba", "4i", 0.1976, 0, 0.6291], ["Rh", "4i", 0.3163, 0, 0.1759], ["In", "4i", 0.3043, 0, 0.9435], ["In", "4i", 0.4829, 0, 0.617]]}}, "values": {"formation_energy_eV_per_atom": -0.507, "energy_above_hull_meV_per_atom": 29, "cohesive_energy_eV_per_atom": 3.37, "band_gap_eV": 0.0, "states_at_fermi_level_per_eV_per_atom": 0.63, "unenhanced_sommerfeld_coefficient_mJ_per_K2_per_mol_of_atoms": 1.48, "density_g_per_cm3": 6.23, "volume_Å3_per_atom": 32.35, "magnetic_order": "none", "dimensions_of_bonding": 3, "is_polar": false, "nearest_neighbours_Å": {"Rh–In": 2.74, "Ba–Rh": 3.32}, "neighbours": {"Ba1": "3 Rh (2 at 3.32 and 1 at 4.02 Å), 7 In at 3.53 to 3.91 Å and 6 Ba (1 at 3.84 and 5 at 4.31 to 4.44 Å)", "Ba2": "2 Rh at 3.33 Å, 6 In at 3.49 to 3.79 Å and 5 Ba (2 at 4.31, 2 at 4.36 and 1 at 4.44 Å)", "Rh": "4 In (2 at 2.74, 1 at 2.81 and 1 at 2.82 Å) and 5 Ba (2 at 3.32, 2 at 3.33 and 1 at 4.02 Å)", "In1": "3 Rh (2 at 2.74 and 1 at 2.82 Å), 2 In at 3.18 Å and 6 Ba at 3.57 to 3.91 Å", "In2": "1 Rh at 2.81 Å, 1 In at 3.12 Å and 7 Ba at 3.49 to 3.79 Å"}, "lowest_mixture_of_other_formulas": [{"formula": "BaRhIn", "space_group": "P2_1/c", "share_of_atoms": 0.6, "formation_energy_eV_per_atom": -0.508, "structure_is_from": "Alexandria"}, {"formula": "BaIn", "space_group": "Cmcm", "share_of_atoms": 0.4, "formation_energy_eV_per_atom": -0.579, "structure_is_from": "the Materials Project"}], "energy_above_that_mixture_meV_per_atom": 29}, "notes_on_the_results": {"notes": ["The relaxed crystal is itself among the listed phases, one from Alexandria.", "No lower state came from starting with parallel or opposed spins."]}, "run_times": {"relaxation_and_ground_state": ["The learned potential PET-MAD, first guess at the structure, which DFT may not use (10 atoms): 16 s on 4 vCPUs (AMD EPYC).", "r²SCAN single point, 4 runs (10 atoms): from 15 s (120 k-points, light settings) to 20 s (30 k-points, spin-polarised) on 4 vCPUs (AMD EPYC), summing to 67 s.", "r²SCAN single point, 8 runs: from 9 s (10 atoms, 135 k-points, spin-polarised, light settings) to 22 s (20 atoms, 64 k-points, spin-polarised, light settings) on 16 vCPUs (AMD EPYC), summing to 1.9 min.", "r²SCAN relaxation (10 atoms, 135 k-points, 6 steps): 16 s on 16 vCPUs (AMD EPYC).", "r²SCAN single point with band energies (10 atoms, 162 k-points, bands at 218 k-points): 14 s on 16 vCPUs (AMD EPYC).", "Together these used 45 vCPU-minutes."]}}